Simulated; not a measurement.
{"series": "AlN with n In on cation sites and n Lu on cation sites, in a cell of 48 formula units, stress-free", "what_changes": "the number n", "about": "These values are gathered from the members' own records, and the series may have further members that aren't given here. A pair of members is compared in the methods that have both. The methods disagree on it if two put it in opposite orders, each by more than any stated margin, and it's otherwise too close to tell if one is within that margin. Signs are counted likewise. A percentage is null where the mean size is within the margin. Agreement between methods doesn't show that they're right.", "quantities": [{"quantity": "the rock salt phase's energy over the wurtzite phase's, in meV per formula unit", "methods_and_checks": ["DFT, from structures that the learned potential PET-MAD proposed. Each semilocal functional has its own relaxations, and any other method is a single point on those of r²SCAN+rVV10. Rock salt's cations are always quasi-random. The nearest checks against measurements follow, for r²SCAN+rVV10. The dopant's share past which rock salt is lower than wurtzite, against where it first appears in films: 33% off on 4 values (mark 25%). This missed our marks. It's 49% against 35 to 40% in AlScN, 37% against 58% in ZnMgO, and 19% against 30% in AlCrN."], "members": [{"member": "n = 0 (Al48N48)", "r²SCAN+rVV10": 300.9, "r²SCAN": 342.2, "PBEsol": 208.7, "LDA": 194.0, "HSE06": 290.4, "RPA@r²SCAN": 313.4}, {"member": "n = 2 (Al44In2Lu2N48)", "r²SCAN+rVV10": 351.8, "r²SCAN": 394.7, "PBEsol": 261.1, "LDA": 250.4, "HSE06": 350.0}, {"member": "n = 4 (Al40In4Lu4N48)", "r²SCAN+rVV10": 382.6, "r²SCAN": 427.0, "PBEsol": 295.8, "LDA": 287.8, "HSE06": 389.1}], "agreement": {"margin": 2.0, "all methods": {"on_each_member's_sign": {"agree": 3, "disagree": 0}, "on_each_pair's_order": {"agree": 3, "disagree": 0}}, "r²SCAN against r²SCAN+rVV10": {"on_each_member's_sign": {"agree": 3, "disagree": 0}, "on_each_pair's_order": {"agree": 3, "disagree": 0}, "mean_difference": 42.9, "mean_absolute_difference_as_percent_of_the_mean_size": 12.4, "mean_absolute_difference_in_changes_between_members_as_percent_of_their_mean_size": 3.8}, "PBEsol against r²SCAN+rVV10": {"on_each_member's_sign": {"agree": 3, "disagree": 0}, "on_each_pair's_order": {"agree": 3, "disagree": 0}, "mean_difference": -89.9, "mean_absolute_difference_as_percent_of_the_mean_size": 26.1, "mean_absolute_difference_in_changes_between_members_as_percent_of_their_mean_size": 6.6}, "LDA against r²SCAN+rVV10": {"on_each_member's_sign": {"agree": 3, "disagree": 0}, "on_each_pair's_order": {"agree": 3, "disagree": 0}, "mean_difference": -101.0, "mean_absolute_difference_as_percent_of_the_mean_size": 29.3, "mean_absolute_difference_in_changes_between_members_as_percent_of_their_mean_size": 14.8}, "HSE06 against r²SCAN+rVV10": {"on_each_member's_sign": {"agree": 3, "disagree": 0}, "on_each_pair's_order": {"agree": 3, "disagree": 0}, "mean_difference": -1.93, "mean_absolute_difference_as_percent_of_the_mean_size": 1.8, "mean_absolute_difference_in_changes_between_members_as_percent_of_their_mean_size": 20.8}}}, {"quantity": "the wurtzite phase's gap, in eV", "methods_and_checks": ["DFT, from structures that the learned potential PET-MAD proposed. Each semilocal functional has its own relaxations, and any other method is a single point on those of r²SCAN+rVV10. The gap counts a defect's level. The nearest checks against measurements follow. The HSE06 gap, against AlScN, AlBN, AlYN and ZnMgO films: 12% off on 13 values (mark 10%); the changes are 39% off; 7 of 8 go the right way. This missed our marks."], "members": [{"member": "n = 0 (Al48N48)", "r²SCAN+rVV10": 4.89, "r²SCAN": 4.9, "PBEsol": 4.11, "LDA": 4.42, "HSE06": 5.63, "G₀W₀@r²SCAN": 6.42}, {"member": "n = 2 (Al44In2Lu2N48)", "r²SCAN+rVV10": 4.23, "r²SCAN": 4.24, "PBEsol": 3.55, "LDA": 3.81, "HSE06": 5.0}, {"member": "n = 4 (Al40In4Lu4N48)", "r²SCAN+rVV10": 3.71, "r²SCAN": 3.72, "PBEsol": 3.1, "LDA": 3.32, "HSE06": 4.5}], "agreement": {"margin": 0.03, "all methods": {"on_each_member's_sign": {"agree": 3, "disagree": 0}, "on_each_pair's_order": {"agree": 3, "disagree": 0}}, "r²SCAN against r²SCAN+rVV10": {"on_each_member's_sign": {"agree": 3, "disagree": 0}, "on_each_pair's_order": {"agree": 3, "disagree": 0}, "mean_difference": 0.01, "mean_absolute_difference_as_percent_of_the_mean_size": 0.2, "mean_absolute_difference_in_changes_between_members_as_percent_of_their_mean_size": 0.0}, "PBEsol against r²SCAN+rVV10": {"on_each_member's_sign": {"agree": 3, "disagree": 0}, "on_each_pair's_order": {"agree": 3, "disagree": 0}, "mean_difference": -0.69, "mean_absolute_difference_as_percent_of_the_mean_size": 16.1, "mean_absolute_difference_in_changes_between_members_as_percent_of_their_mean_size": 14.4}, "LDA against r²SCAN+rVV10": {"on_each_member's_sign": {"agree": 3, "disagree": 0}, "on_each_pair's_order": {"agree": 3, "disagree": 0}, "mean_difference": -0.427, "mean_absolute_difference_as_percent_of_the_mean_size": 10.0, "mean_absolute_difference_in_changes_between_members_as_percent_of_their_mean_size": 6.8}, "HSE06 against r²SCAN+rVV10": {"on_each_member's_sign": {"agree": 3, "disagree": 0}, "on_each_pair's_order": {"agree": 3, "disagree": 0}, "mean_difference": 0.767, "mean_absolute_difference_as_percent_of_the_mean_size": 17.9, "mean_absolute_difference_in_changes_between_members_as_percent_of_their_mean_size": 4.2}}}, {"quantity": "the barrier to uniform reversal by the layered hexagonal structure, in meV per formula unit", "methods_and_checks": ["DFT, from structures that the learned potential PET-MAD proposed. Each semilocal functional has its own relaxations, and any other method is a single point on those of r²SCAN+rVV10. A barrier is its top over the starting state, so it leaves out the larger climb from any lower structure on the way. Barriers have no measured values. The nearest checks against measurements follow, for r²SCAN+rVV10. The steepest slope of a uniform reversal's energy against its polarisation, in stress-free cells, against alloy films' coercive fields: 4.0 times as large on 9 values (mark 50%). This missed our marks. In clamped AlScN it's 6 times. Films switch by nuclei and moving walls. That slope's relative changes, against those of coercive fields: the changes are 39% off; 12 of 14 go the right way. This met our marks."], "members": [{"member": "n = 0 (Al48N48)", "r²SCAN+rVV10": 226.2, "r²SCAN": 234.8, "PBEsol": 194.5, "LDA": 194.1, "HSE06": 223.6, "RPA@r²SCAN": 243.0}, {"member": "n = 2 (Al44In2Lu2N48)", "r²SCAN+rVV10": 234.5, "r²SCAN": 243.8, "PBEsol": 200.7, "LDA": 200.4, "HSE06": 233.4}, {"member": "n = 4 (Al40In4Lu4N48)", "r²SCAN+rVV10": 252.8, "r²SCAN": 262.8, "PBEsol": 216.3, "LDA": 216.2, "HSE06": 253.0}], "agreement": {"margin": 2.0, "all methods": {"on_each_member's_sign": {"agree": 3, "disagree": 0}, "on_each_pair's_order": {"agree": 3, "disagree": 0}}, "r²SCAN against r²SCAN+rVV10": {"on_each_member's_sign": {"agree": 3, "disagree": 0}, "on_each_pair's_order": {"agree": 3, "disagree": 0}, "mean_difference": 9.3, "mean_absolute_difference_as_percent_of_the_mean_size": 3.9, "mean_absolute_difference_in_changes_between_members_as_percent_of_their_mean_size": 5.3}, "PBEsol against r²SCAN+rVV10": {"on_each_member's_sign": {"agree": 3, "disagree": 0}, "on_each_pair's_order": {"agree": 3, "disagree": 0}, "mean_difference": -34.0, "mean_absolute_difference_as_percent_of_the_mean_size": 14.3, "mean_absolute_difference_in_changes_between_members_as_percent_of_their_mean_size": 18.0}, "LDA against r²SCAN+rVV10": {"on_each_member's_sign": {"agree": 3, "disagree": 0}, "on_each_pair's_order": {"agree": 3, "disagree": 0}, "mean_difference": -34.3, "mean_absolute_difference_as_percent_of_the_mean_size": 14.4, "mean_absolute_difference_in_changes_between_members_as_percent_of_their_mean_size": 16.9}, "HSE06 against r²SCAN+rVV10": {"on_each_member's_sign": {"agree": 3, "disagree": 0}, "on_each_pair's_order": {"agree": 3, "disagree": 0}, "mean_difference": -1.17, "mean_absolute_difference_as_percent_of_the_mean_size": 0.5, "mean_absolute_difference_in_changes_between_members_as_percent_of_their_mean_size": 10.5}}}, {"quantity": "the barrier on the lowest free path found, in meV per formula unit", "methods_and_checks": ["DFT, from structures that the learned potential PET-MAD proposed. Each semilocal functional has its own relaxations, and any other method is a single point on those of r²SCAN+rVV10. A barrier is its top over the starting state, so it leaves out the larger climb from any lower structure on the way. On a free path the rows of atoms needn't reverse in step, so its barrier depends on the cell's size. The main method is r²SCAN+rVV10. The other methods have only the saddle that is highest in the main one. Barriers have no measured values. The nearest checks against measurements follow, for r²SCAN+rVV10. The steepest slope of a uniform reversal's energy against its polarisation, in stress-free cells, against alloy films' coercive fields: 4.0 times as large on 9 values (mark 50%). This missed our marks. In clamped AlScN it's 6 times. Films switch by nuclei and moving walls. That slope's relative changes, against those of coercive fields: the changes are 39% off; 12 of 14 go the right way. This met our marks."], "members": [{"member": "n = 0 (Al48N48)", "r²SCAN+rVV10": 95.0, "r²SCAN": 91.4, "PBEsol": 92.5, "LDA": 96.0, "HSE06": 92.0}, {"member": "n = 2 (Al44In2Lu2N48)", "r²SCAN+rVV10": 85.1, "r²SCAN": 81.8, "PBEsol": 83.0, "LDA": 86.5, "HSE06": 81.1}, {"member": "n = 4 (Al40In4Lu4N48)", "r²SCAN+rVV10": 86.5, "r²SCAN": 83.3, "PBEsol": 83.4, "LDA": 87.2, "HSE06": 82.5}], "agreement": {"margin": 2.0, "all methods": {"on_each_member's_sign": {"agree": 3, "disagree": 0}, "on_each_pair's_order": {"agree": 2, "disagree": 0, "too_close_to_tell": 1}}, "r²SCAN against r²SCAN+rVV10": {"on_each_member's_sign": {"agree": 3, "disagree": 0}, "on_each_pair's_order": {"agree": 2, "disagree": 0, "too_close_to_tell": 1}, "mean_difference": -3.37, "mean_absolute_difference_as_percent_of_the_mean_size": 3.8, "mean_absolute_difference_in_changes_between_members_as_percent_of_their_mean_size": 4.0}, "PBEsol against r²SCAN+rVV10": {"on_each_member's_sign": {"agree": 3, "disagree": 0}, "on_each_pair's_order": {"agree": 2, "disagree": 0, "too_close_to_tell": 1}, "mean_difference": -2.57, "mean_absolute_difference_as_percent_of_the_mean_size": 2.9, "mean_absolute_difference_in_changes_between_members_as_percent_of_their_mean_size": 10.1}, "LDA against r²SCAN+rVV10": {"on_each_member's_sign": {"agree": 3, "disagree": 0}, "on_each_pair's_order": {"agree": 2, "disagree": 0, "too_close_to_tell": 1}, "mean_difference": 1.03, "mean_absolute_difference_as_percent_of_the_mean_size": 1.2, "mean_absolute_difference_in_changes_between_members_as_percent_of_their_mean_size": 7.1}, "HSE06 against r²SCAN+rVV10": {"on_each_member's_sign": {"agree": 3, "disagree": 0}, "on_each_pair's_order": {"agree": 2, "disagree": 0, "too_close_to_tell": 1}, "mean_difference": -3.67, "mean_absolute_difference_as_percent_of_the_mean_size": 4.1, "mean_absolute_difference_in_changes_between_members_as_percent_of_their_mean_size": 10.1}}}, {"quantity": "the polarisation that reverses by the layered hexagonal structure, in μC/cm²", "methods_and_checks": ["DFT, from structures that the learned potential PET-MAD proposed. Each semilocal functional has its own relaxations, and any other method is a single point on those of r²SCAN+rVV10. The nearest checks against measurements follow, for r²SCAN+rVV10. The polarisation, against the remanent one of AlScN, AlBN, AlYN, AlGdN, GaScN and ZnMgO films: 7% off on 15 values (mark 10%); the changes are 37% off; 6 of 6 go the right way. This met our marks."], "members": [{"member": "n = 0 (Al48N48)", "r²SCAN+rVV10": 135.0, "r²SCAN": 134.7, "PBEsol": 133.8, "LDA": 136.0}, {"member": "n = 2 (Al44In2Lu2N48)", "r²SCAN+rVV10": 130.5, "r²SCAN": 130.2, "PBEsol": 129.5, "LDA": 131.7}, {"member": "n = 4 (Al40In4Lu4N48)", "r²SCAN+rVV10": 126.6, "r²SCAN": 126.3, "PBEsol": 125.8, "LDA": 127.9}], "agreement": {"margin": 0.3, "all methods": {"on_each_member's_sign": {"agree": 3, "disagree": 0}, "on_each_pair's_order": {"agree": 3, "disagree": 0}}, "r²SCAN against r²SCAN+rVV10": {"on_each_member's_sign": {"agree": 3, "disagree": 0}, "on_each_pair's_order": {"agree": 3, "disagree": 0}, "mean_difference": -0.3, "mean_absolute_difference_as_percent_of_the_mean_size": 0.2, "mean_absolute_difference_in_changes_between_members_as_percent_of_their_mean_size": 0.0}, "PBEsol against r²SCAN+rVV10": {"on_each_member's_sign": {"agree": 3, "disagree": 0}, "on_each_pair's_order": {"agree": 3, "disagree": 0}, "mean_difference": -1.0, "mean_absolute_difference_as_percent_of_the_mean_size": 0.8, "mean_absolute_difference_in_changes_between_members_as_percent_of_their_mean_size": 4.8}, "LDA against r²SCAN+rVV10": {"on_each_member's_sign": {"agree": 3, "disagree": 0}, "on_each_pair's_order": {"agree": 3, "disagree": 0}, "mean_difference": 1.17, "mean_absolute_difference_as_percent_of_the_mean_size": 0.9, "mean_absolute_difference_in_changes_between_members_as_percent_of_their_mean_size": 3.6}}}]}